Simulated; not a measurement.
{"formula": "V3Ge", "space_group": "Pm-3n", "property": "dilute substitutional solute", "of": {"solute": "B", "on_the_site_of": "Ge"}, "method": {"name": "r²SCAN supercell, relaxed in a fixed cell and corrected for its strain", "program": "dft", "known_error": "In pure non-magnetic metals, plain r²SCAN missed 22 measured heats of solution by 0.13 eV on average and up to 0.5, 32 changes of volume by 0.6 Å³ and up to 3.8, with transition metals' the worst, and 18 bindings with a vacancy by 0.07 eV and up to 0.2, and all three heats at saturation were 0.3 to 0.7 eV too high; no compound was checked; no magnet was checked in this functional."}, "notes": ["One atom of B took the place of one of Ge in a ferromagnetic supercell of 64 atoms that repeats every 9.5 Å, and the atoms were relaxed in the fixed cell."], "caution": "The crystal's structure or ground state is in some doubt; see the notes after the results.", "values": {"replaces": "Ge", "heat_of_solution_from_its_element_eV": -0.17, "chemical_potential_of_the_replaced_atom_for_that_heat_from_its_element_eV": -1.46, "heat_of_solution_at_saturation_eV": 1.78, "change_of_volume_Å3_per_solute_atom": -8.0}, "structure": {"cell": {"a": 4.736}, "sites": [["V", "6c", 0.25, 0, 0.5], ["Ge", "2a", 0, 0, 0]], "relaxed_in": "r²SCAN", "starting_structure": "a measured one from the Crystallography Open Database"}, "ground_state": {"method": "r²SCAN", "program": "dft", "energy_above_hull_meV_per_atom": 0, "magnetic_order": "ferromagnetic", "kind_of_order_is_decided_in_this_method": false}, "notes_on_the_results": {"notes": ["Its heat of solution on Ge is −0.17 eV, counted from α-rhombohedral B (space group R-3m), so dissolving it gives off heat. That is for the growth of the host that favours the solute most, with a chemical potential, counted from the element at 0 K, of −1.46 eV for Ge, in equilibrium with solid V₇Ge (structure by analogy). At saturation the heat on Ge is 1.78 eV, with chemical potentials, counted from the elements at 0 K, of −1.95 eV for B and −1.46 eV for Ge, in equilibrium with solid V₇Ge (structure by analogy) and solid V₃B₂ from the Materials Project. That heat depends on how stable solid V₇Ge really is, for which only a predicted structure was used. The higher the heat at saturation, the less dissolves there. The other elements' sites weren't calculated, and may be cheaper.", "Relaxing moves the nearest atoms: 12 V by 0.12 Å inwards. The B stays on the site, and as nearest neighbours has 12 V at 2.53 Å. By the cell's stress and the host's bulk modulus, each atom of B would shrink the crystal by 8.0 Å³, or 60% of a mean atom's volume. For the fixed cell's strain, 0.03 eV has been taken off its energy there. For a large misfit, larger cells changed the heats by up to 0.2 eV in our three tests, and may change them by more. The B has next to no moment. It changes the crystal's net moment by +1.69 μB.", "No site between the atoms was calculated, and B usually prefers one in a metal. The cell was relaxed again after the B had been pushed 0.3 Å off its place, so that no symmetry could hold it. That relaxation gained 0.10 eV for the lone B on Ge, but a later run or check failed there, so the results above leave that out. A lower form may still have been missed. Zero-point motion and the entropy of vibrations are left out.", "The remaining notes are on the crystal's structure and ground state.", "The magnetic order is undecided, since the lowest states are too close to rank with confidence. DFT often gives a metal weak moments that the real one lacks, so this one's may not be real."]}, "run_times": {"this_property": ["Choice of a supercell: 2 s on 16 vCPUs (Intel Xeon).", "r²SCAN single point, 6 runs (8 atoms, 2,048 k-points, spin-polarised): 25 to 40 s each on 4 vCPUs (AMD EPYC), summing to 3.3 min.", "r²SCAN single point (64 atoms, 256 k-points, spin-polarised): 2.1 min on 16 vCPUs (AMD EPYC).", "r²SCAN single point (64 atoms, 256 k-points, spin-polarised): 24 min on 32 vCPUs (Intel Xeon).", "r²SCAN relaxation in a fixed cell, 6 runs (64 atoms, 3×3×3 k-mesh, spin-polarised): from 51 s (4 steps) to 15 min (6 steps) on 16 vCPUs (AMD EPYC), summing to 43 min.", "Together these used 25 vCPU-hours.", "Its runs, timed or not, include those on the perfect crystal, but not any shared ones behind its elements' energies and its competing phases."]}}